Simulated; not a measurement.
{"formula": "Gd2Au", "space_group": "Pnma", "property": "relaxed structure and formation energy", "method": {"name": "r²SCAN", "program": "our DFT code", "known_error": "On alloys and other crystals with few anions or none in our tests, it missed measured formation enthalpies by 0.05 eV per atom and volumes by 1.5% on average. Its competing phases and elements may have used one too. Put on one zero, their energies agreed within 0.13 meV per atom in nine of ten, but about one magnetic run in fifty ended in another state."}, "notes": ["A learned potential took the relaxation's first steps, and DFT finished it. No distortion of lower symmetry was looked for, except any that an order of spins or orbitals brings, so the crystal may be unstable against one.", "The values with spin–orbit coupling rest on a further run, with no atom moved and the spins started along c. All the others leave it out. In our tests on six compounds, our DFT code and VASP differed by 0.01 eV per atom on average in the coupling's effect on the formation energy.", "The hull is built from a list of measured and predicted phases of these elements, in the same method. Most of those were relaxed by a learned potential and then loosely by DFT, which in a few left the potential's cell as it was.", "In our tests the cohesive energies of 22 transition metals missed by 0.4 eV per atom on average, and a compound carries its elements' errors in proportion.", "The states at the Fermi level are averaged over about 0.1 eV.", "A label such as Gd1 counts that element's sites, in the structure's order.", "The formation energy is relative to ferromagnetic hcp Gd and fcc Au.", "Our list of phases has no other structure of this formula, so none was compared.", "r²SCAN can choose the wrong magnetic order in a metal."], "caution": "Some of these results are doubtful; see the notes after them.", "structure": {"cell": {"a": 7.187, "b": 4.973, "c": 9.087}, "sites": [["Gd", "4c", 0.0127, 0.25, 0.1744], ["Gd", "4c", 0.1464, 0.25, 0.5828], ["Au", "4c", 0.2385, 0.25, 0.9002]], "relaxed_in": "r²SCAN", "before_relaxation": {"source": "a calculated one from the Open Quantum Materials Database", "space_group": "Pnma", "cell": {"a": 7.119, "b": 4.988, "c": 9.046}, "sites": [["Gd", "4c", 0.0119, 0.25, 0.1772], ["Gd", "4c", 0.1512, 0.25, 0.5824], ["Au", "4c", 0.2406, 0.25, 0.9019]]}}, "values": {"formation_energy_eV_per_atom": -0.618, "energy_above_hull_meV_per_atom": 0, "cohesive_energy_eV_per_atom": 4.44, "band_gap_eV": 0.0, "states_at_fermi_level_per_eV_per_atom": 0.74, "unenhanced_sommerfeld_coefficient_mJ_per_K2_per_mol_of_atoms": 1.75, "density_g_per_cm3": 10.46, "volume_Å3_per_atom": 27.06, "magnetic_order": "antiferromagnetic", "kind_of_order_is_decided_in_this_method": true, "net_moment_μB_per_formula_unit": 0.0, "formation_energy_with_spin_orbit_eV_per_atom": -0.65, "band_gap_with_spin_orbit_eV": 0.0, "states_at_fermi_level_with_spin_orbit_per_eV_per_atom": 0.74, "dimensions_of_bonding": 3, "is_polar": false, "nearest_neighbours_Å": {"Gd–Au": 2.94}, "neighbours": {"Gd1": "5 Au (1 at 2.97, 2 at 3.15 and 2 at 3.69 Å) and 8 Gd at 3.52 to 3.85 Å", "Gd2": "4 Au (1 at 2.94, 1 at 2.96 and 2 at 3.10 Å) and 8 Gd (3 at 3.52, 4 at 3.59 and 1 at 3.83 Å)", "Au": "9 Gd (7 at 2.94 to 3.15 and 2 at 3.69 Å)"}, "lowest_mixture_of_other_formulas": [{"formula": "Gd3Au2", "space_group": "P4/mbm", "share_of_atoms": 0.833, "formation_energy_eV_per_atom": -0.71, "structure_is_by_analogy": true}, {"formula": "Gd", "share_of_atoms": 0.167}], "energy_above_that_mixture_meV_per_atom": -26}, "notes_on_the_results": {"notes": ["The relaxed crystal is itself among the listed phases, one built by analogy with a form of Sm₂Au.", "In its magnetic order, a distortion strains the crystal by up to 0.3% and shifts atoms by up to 0.05 Å, which is averaged out in the structure that is given."]}, "run_times": {"relaxation_and_ground_state": ["Our DFT code, r²SCAN single point (12 atoms, 36 k-points, spin-polarised): 35 s on 4 vCPUs (AMD EPYC).", "Our DFT code, r²SCAN single point, 59 runs (spin-polarised): from 16 s (12 atoms, 144 k-points, light settings) to 84 s (12 atoms, 288 k-points) on 16 vCPUs, summing to 35 min.", "Our DFT code, r²SCAN relaxation, 4 runs (spin-polarised): from 35 s to 80 s (both of those: 12 atoms, 120 k-points, 5 steps) on 16 vCPUs (AMD EPYC), summing to 4.4 min.", "Our DFT code, r²SCAN single point with band energies (24 atoms, 144 k-points, bands at 127 k-points, spin-polarised): 4.0 min on 16 vCPUs (AMD EPYC).", "Our DFT code, r²SCAN single point with density of states (24 atoms, 36 k-points, 288-point k-mesh for the density of states, spin-polarised): 1.8 min on 16 vCPUs (AMD EPYC).", "Our DFT code, r²SCAN+SOC single point with density of states (24 atoms, 36 k-points, 288-point k-mesh for the density of states): 62 min on 16 vCPUs (AMD EPYC).", "Together these used 29 vCPU-hours."]}}